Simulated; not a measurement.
{"formula": "CuHg2AlS4", "space_group": "I-4", "property": "point defect", "of": {"defect": "F on S's site"}, "method": {"name": "r²SCAN supercell at one k-point, searched from several starting structures in PBEsol, corrected for its size, and set against HSE06's band edges", "program": "VASP 6.6.1, with our DFT code for the band edges and the permittivity, and pydefect 0.10.1 for the correction"}, "notes": ["F₂ is taken as no richer than at 1000 K and 1 bar, and all else is at 0 K.", "Only the nearest neighbours are listed, so longer bonds may be left out.", "The remaining notes are on the crystal's structure and ground state.", "r²SCAN puts Cu's and Ag's filled d levels too high, so such a compound's gap is typically 0.6 to 1.1 eV too narrow, and can close."], "caution": "Some of these results are doubtful; see the notes after them.", "values": {"host_band_gap_eV": 1.33, "stable_charges": [1, -1], "transition_levels": [{"charges": "+1/-1", "above_valence_band_eV": 1.04, "below_conduction_band_eV": 0.29}], "formation_energy_with_fermi_level_at_valence_band_top_eV": {"+1": 0.35, "-1": 2.44}, "formation_energy_with_fermi_level_in_mid_gap_eV": 1.02, "growth_for_these_energies": {"favours_the_defect": "most", "chemical_potentials_from_elements_at_0_K_eV": {"F": -4.23, "S": -0.48}, "in_equilibrium_with": ["the phases into which the crystal would decompose, in its place", "elemental Hg", "solid HgS from the Materials Project", "solid CuAlS₂ from the Materials Project", "solid AlF₃ from the Materials Project", "solid Cu₃AlS₄ from our own calculations"]}}, "structure": {"cell": {"a": 5.648, "c": 10.938}, "sites": [["Cu", "2a", 0, 0, 0], ["Hg", "2b", 0, 0, 0.5], ["Hg", "2c", 0, 0.5, 0.25], ["Al", "2d", 0, 0.5, 0.75], ["S", "8g", 0.2057, 0.2531, 0.8745]], "relaxed_in": "r²SCAN", "starting_structure": "a calculated one from the Alexandria database"}, "ground_state": {"method": "r²SCAN", "program": "our DFT code", "energy_above_hull_meV_per_atom": 16, "magnetic_order": "none"}, "notes_on_the_results": {"notes": ["Charges from +1 to −1 were calculated, in a supercell of 48 atoms whose images lie 10.5 Å apart. There, at one mean-value k-point, away from Γ, VASP relaxed twelve defect structures with PBEsol, and then, with r²SCAN, the best at each charge that the defect held. A relaxation stops, often at its first step in the second functional, once it is predicted to gain under 4 meV more in the first or 8 meV in the second, and that gain is counted. One that runs out of steps may have up to 50 meV left. The size correction (after Kumagai and Oba) uses a static permittivity of 14.1 to 19.0 by axis, from our DFT code's perturbation theory with r²SCAN. That functional gives this crystal a direct gap of only 0.50 eV, so the permittivity is a rough one, from a coarse k-mesh that avoids the points of high symmetry.", "Aligned by the mean electrostatic potential, HSE06's valence-band top lies 0.64 eV below r²SCAN's, and its conduction-band bottom 0.18 eV above r²SCAN's, whose gap is 0.52 eV with the supercell's settings. These values leave out spin–orbit coupling, which narrows the ground state's gap by 0.03 eV. Unless it is said below, a deep level stays put while those edges move, so its depth changes by that edge's shift.", "The level (+1/−1) takes more than one electron at once (negative U), and there the charge 0 lies 0.28 eV higher by a hydrogen-like estimate.", "At a charge of +1, it has 1 Al at 1.69 Å, where S had 1 Al at 2.27 Å, 1 Cu at 2.30 Å and 2 Hg at 2.57 Å (of which 1 Cu is now 3.34 Å away and 2 Hg are now 3.15 to 3.19 Å away), and lies 0.6 Å off the site. At a charge of −1, it has 1 Al at 1.69 Å, where S had 1 Al at 2.27 Å, 1 Cu at 2.30 Å and 2 Hg at 2.57 Å (of which 1 Cu is now 2.85 Å away and 2 Hg are now 2.84 to 2.91 Å away), and lies 1.1 Å off the site, and 2 Hg atoms have moved 0.6 to 0.7 Å towards the defect's site.", "These energies put the crystal 16 meV per atom above its competing phases of other formulas, which is within the functional's error, so it is taken as level with them, which narrows the chemical potentials' range or fixes them."], "on_the_method": {"known_error": "Twenty donors' levels were 0.15 eV from measured ones on average, but the seven deeper than 0.1 eV were 0.4 off and the worst 1.4; formation energies were 0.5 eV off for Schottky and Frenkel pairs, nearly all in halides, and a like calculation of neutral oxygen vacancies was 0.8 eV off."}}, "run_times": {"this_property": ["Our DFT code, r²SCAN single point (8 atoms, 4×4×4 k-mesh): 11 s on 4 vCPUs (Intel Xeon Platinum 8259CL).", "Our DFT code, HSE06 single point with band energies (8 atoms, 5×5×5 k-mesh, bands at 1 k-point): 36 s on 16 vCPUs (AMD EPYC).", "Our DFT code, r²SCAN single point with band energies (8 atoms, 5×5×5 k-mesh, bands at 4 k-points): 7 s on 4 vCPUs (Intel Xeon).", "Our DFT code, r²SCAN DFPT permittivity and Born charges with their ground state (8 atoms, 4×4×4 k-mesh): 10 min on 4 vCPUs (Intel Xeon Platinum 8259CL).", "Our DFT code, r²SCAN DFPT Γ-point phonons with their ground state (8 atoms, 4×4×4 k-mesh): 30 min on 4 vCPUs (Intel Xeon Platinum 8259CL).", "pydefect, finite-size charge corrections, 13 runs: 2 to 4 s each on 4 vCPUs, summing to 40 s.", "Its runs, timed or not, include those on the perfect crystal, and any on an element, but not those behind its hull of competing phases."]}}